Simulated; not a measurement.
{"material": "amorphous SiO₂/largely crystalline HfO₂ with an oxide layer of 75% Tc and 25% Na", "family": "dipole layers between amorphous silica and largely crystalline hafnia", "design": {"dopant": "Na", "codopant": "Tc", "share": 75}, "added_cations_1e14_per_cm2": {"Na": 1.81, "Tc": 5.44}, "method": "Learned potentials made this structure. NEP89 quenched the two films, and PET-MAD relaxed them, and then, with every mass set to 25 u, melted the middle of the stack at 5000 K, held it at 3200 K for 4.5 ps, cooled it to 1400 K in 9 ps and then to 100 K, and relaxed it. r²SCAN at 500 eV (PAW, Γ point, dipole correction) then relaxed it for up to 12 steps, towards 0.12 eV/Å. Atoms tagged 0 stayed where the potentials put them, and those tagged 2 moved as one body. The undoped stacks' and crystalline oxides' values were calculated beforehand in the DFT code, with the same PAW files. A threshold shift is the vacuum step of a blank, which is the same stack with a layer of HfO₂, less this stack's. In trials with Tc alone, no chain of bonds joined the silica to the hafnia in 8 of 11 cells. The shift of such a cell is that of two separate faces with the oxide between them, and not of a bonded gate stack.", "check_against_measurements": "This method missed its check: for six elements, differences between mean shifts were 0.32 V off, where 0.25 was allowed and predicting no change gives 0.44. That supports a large change's direction, and not its size. The other quantities are unchecked. No measured shift was compared for Na. No measured shift was compared for Tc.", "limits": "There is no silicon channel, gate metal or fixed charge, and the layer was put at the interface by hand. The potentials have no explicit long-range electrostatics. PET-MAD's energies favour large dipoles more than r²SCAN's do, so it probably exaggerates differences between layers. The slab's free faces can set its gap. The melt's height is fixed by an assumed volume for each oxide, which the added thickness mostly repeats.", "note": "This is one small glass. Its step scatters from glass to glass by 0.6 to 1.2 V, depending on the layer, so only the mean of many is a prediction. A state's shares are as the DFT code divides it among the atoms, and another division would give other shares.", "zero_of_the_shifts": "The blank only adds HfO₂ to HfO₂, which should shift nothing, yet its vacuum step lies 0.26 ± 0.05 V from that of the stack with no layer, for an unknown cause. So the zero of these shifts is unsure by about that much, and those from the blank were mostly more negative than the measured ones.", "r2SCAN": {"vacuum_step_hafnia_less_silica_eV": -1.49, "slab_gap_eV": 1.715, "highest_filled_state_shares": {"Si": 0.0, "O": 0.95, "Hf": 0.05, "Na": 0.0, "Tc": 0.0}, "lowest_empty_state_shares": {"Si": 0.0, "O": 0.49, "Hf": 0.01, "Na": 0.0, "Tc": 0.5}, "threshold_shift_V": -0.532, "largest_force_left_eV_per_angstrom": 0.35, "dopants": {"Na": {"effective_coordination_number": 5.35, "oxygen_bond_angstrom": 2.373, "share_of_its_oxygens_on_Si": 0.0, "share_of_its_oxygens_on_Hf": 0.55}, "Tc": {"effective_coordination_number": 3.82, "oxygen_bond_angstrom": 1.707, "share_of_its_oxygens_on_Si": 0.0, "share_of_its_oxygens_on_Hf": 0.3}}, "Si_O_Si_bridges": 48, "oxygens_on_one_Si": 0, "O_O_bonds": 0}, "structure_from_the_learned_potentials": {"cell_angstrom": [10.5, 10.5, 32.0], "elements": "Si O Si O Si O Si Si O O O Si O Si O O O Si O O O O Si O Si O O O O Si O O O O O O Si Si Si Si Si O O O O O Si O O O O O O O O O Si O O O Si Si O O O Si O Si O O Si Si O O Hf Hf O O Hf O Hf O O O O Hf Hf O Hf O Hf O O Hf O O O O O Hf O Hf O O O O Hf O O O O Hf O O Hf O O Hf Hf O O Hf O Hf Hf O Hf O O O Hf O O O Hf O O O O O O Hf Hf O O O O O O O O O O O O O O Na Tc O O Tc O O O O Tc Tc Tc O Tc O O Na", "tags": "010100001111110111111101100110010010111010000111100000100001010011010010121221122121122112221112211121211111221211112211122212121221221222121222111111111111111111111111111111", "positions_angstrom": [[3.743, 9.258, 7.584], [4.93, 4.039, 11.129], [0.996, 9.025, 6.742], [3.542, 1.841, 10.978], [5.669, 6.847, 7.75], [3.729, 0.395, 7.797], [1.188, 6.043, 6.423], [9.689, 3.949, 6.191], [8.429, 9.286, 13.052], [2.16, 8.411, 12.576], [8.523, 4.081, 12.861], [8.716, 1.268, 9.656], [1.169, 7.526, 10.372], [1.554, 4.376, 11.131], [6.398, 7.084, 9.175], [7.859, 6.685, 13.38], [4.061, 2.846, 13.332], [7.426, 5.282, 12.714], [0.188, 4.596, 10.283], [8.972, 0.065, 10.728], [6.035, 4.75, 13.368], [1.625, 3.102, 12.173], [3.985, 4.706, 6.544], [8.84, 1.436, 13.001], [2.904, 2.098, 12.447], [5.349, 4.508, 5.618], [6.988, 3.467, 7.452], [8.65, 2.583, 10.628], [2.591, 0.615, 13.006], [10.188, 5.199, 8.857], [9.614, 4.097, 7.818], [0.246, 10.218, 12.714], [8.946, 6.193, 9.141], [3.477, 3.138, 6.782], [1.81, 5.701, 12.066], [4.702, 2.614, 8.864], [5.364, 3.49, 12.596], [8.696, 7.786, 12.526], [3.98, 3.174, 10.163], [4.295, 1.884, 7.48], [8.156, 2.648, 12.189], [2.595, 9.152, 6.434], [4.532, 5.652, 7.794], [8.241, 4.316, 5.486], [0.747, 9.041, 8.353], [2.663, 4.106, 9.956], [1.228, 7.208, 11.961], [8.179, 7.84, 10.989], [10.245, 7.305, 12.591], [8.18, 1.117, 6.448], [0.695, 7.567, 6.075], [9.844, 1.242, 8.457], [0.072, 10.287, 6.254], [0.232, 5.026, 5.605], [1.793, 10.079, 10.622], [2.716, 5.594, 6.019], [6.854, 4.629, 6.3], [5.634, 1.477, 6.667], [7.288, 1.22, 8.858], [6.549, 2.407, 12.341], [9.772, 1.103, 6.806], [9.222, 0.018, 12.354], [5.046, 8.304, 7.247], [3.22, 8.6, 8.977], [7.262, 5.466, 11.101], [7.682, 6.625, 10.05], [6.85, 6.189, 6.81], [1.736, 8.823, 9.595], [0.929, 5.877, 8.034], [10.278, 2.436, 6.007], [1.747, 9.959, 12.248], [7.044, 1.832, 7.362], [1.656, 1.207, 22.33], [3.032, 3.059, 24.501], [5.316, 1.51, 21.142], [1.784, 6.551, 26.088], [5.887, 4.806, 26.512], [4.161, 6.568, 20.905], [2.864, 9.97, 22.307], [0.637, 4.802, 26.514], [1.784, 3.053, 26.088], [4.149, 1.336, 22.833], [8.282, 3.053, 24.502], [6.921, 1.105, 22.296], [1.844, 9.574, 20.619], [9.695, 8.301, 24.984], [7.034, 3.054, 26.088], [1.374, 3.196, 20.803], [2.686, 3.069, 22.395], [0.639, 8.302, 26.508], [4.446, 8.305, 24.983], [5.561, 10.055, 24.698], [4.169, 4.838, 22.836], [5.459, 4.82, 21.182], [5.225, 8.921, 16.016], [0.639, 1.304, 26.511], [8.281, 6.556, 24.501], [9.414, 1.355, 22.818], [9.454, 8.322, 22.864], [5.471, 8.172, 21.129], [3.08, 4.807, 26.46], [8.025, 6.555, 22.388], [0.31, 6.55, 24.698], [6.908, 4.805, 22.657], [4.201, 8.275, 22.794], [1.646, 8.266, 22.74], [8.251, 10.022, 22.404], [6.914, 8.377, 22.548], [0.312, 3.054, 24.698], [3.03, 10.053, 24.5], [7.26, 9.464, 20.346], [9.696, 4.802, 24.985], [9.393, 3.085, 20.86], [6.655, 6.504, 20.804], [0.18, 1.471, 20.939], [4.532, 10.077, 20.948], [8.331, 1.307, 26.459], [1.782, 10.052, 26.085], [0.308, 8.284, 21.178], [1.458, 6.523, 20.761], [1.638, 7.685, 15.021], [9.696, 1.304, 24.984], [5.888, 1.304, 26.513], [7.032, 6.554, 26.087], [8.037, 3.043, 22.352], [3.081, 8.304, 26.458], [2.766, 6.539, 22.412], [3.08, 1.305, 26.453], [1.565, 6.754, 17.414], [8.328, 4.805, 26.456], [4.446, 4.805, 24.984], [9.414, 4.756, 22.827], [8.331, 8.304, 26.46], [8.28, 10.055, 24.502], [0.163, 4.851, 21.164], [5.56, 3.054, 24.699], [3.031, 6.554, 24.501], [5.889, 8.306, 26.511], [2.119, 9.905, 17.156], [0.308, 10.053, 24.698], [10.006, 0.094, 16.596], [4.448, 1.304, 24.982], [7.034, 10.054, 26.089], [5.56, 6.556, 24.697], [0.756, 1.154, 18.943], [6.602, 3.113, 20.853], [5.031, 4.564, 18.996], [3.925, 6.55, 14.244], [4.085, 3.12, 20.972], [5.131, 8.327, 18.844], [9.459, 6.591, 21.032], [1.602, 4.84, 22.673], [5.94, 0.949, 19.03], [7.376, 9.564, 17.469], [8.666, 1.034, 18.939], [1.957, 4.987, 15.228], [9.435, 6.716, 16.641], [3.017, 6.359, 19.068], [10.432, 6.698, 17.979], [10.227, 5.246, 18.901], [3.683, 1.896, 18.568], [5.401, 7.73, 17.182], [1.48, 1.975, 16.314], [2.39, 4.296, 18.187], [9.737, 10.088, 21.006], [4.39, 3.56, 16.473], [2.723, 6.465, 15.408], [7.369, 10.476, 18.886], [3.902, 3.531, 18.083], [4.023, 6.606, 16.933], [0.954, 0.666, 17.235], [10.192, 8.109, 18.969], [6.809, 6.858, 16.986], [3.392, 10.124, 18.969]]}, "structure_after_r2SCAN": {"cell_angstrom": [10.5, 10.5, 32.0], "elements": "Si O Si O Si O Si Si O O O Si O Si O O O Si O O O O Si O Si O O O O Si O O O O O O Si Si Si Si Si O O O O O Si O O O O O O O O O Si O O O Si Si O O O Si O Si O O Si Si O O Hf Hf O O Hf O Hf O O O O Hf Hf O Hf O Hf O O Hf O O O O O Hf O Hf O O O O Hf O O O O Hf O O Hf O O Hf Hf O O Hf O Hf Hf O Hf O O O Hf O O O Hf O O O O O O Hf Hf O O O O O O O O O O O O O O Na Tc O O Tc O O O O Tc Tc Tc O Tc O O Na", "tags": "010100001111110111111101100110010010111010000111100000100001010011010010121221122121122112221112211121211111221211112211122212121221221222121222111111111111111111111111111111", "positions_angstrom": [[3.743, 9.258, 7.584], [4.916, 4.03, 11.127], [0.996, 9.025, 6.742], [3.548, 1.822, 10.974], [5.669, 6.847, 7.75], [3.729, 0.395, 7.797], [1.188, 6.043, 6.423], [9.689, 3.949, 6.191], [8.43, 9.287, 13.047], [2.096, 8.372, 12.69], [8.51, 4.085, 12.858], [8.715, 1.272, 9.654], [1.206, 7.503, 10.394], [1.544, 4.351, 11.131], [6.398, 7.084, 9.175], [7.841, 6.687, 13.369], [4.057, 2.824, 13.323], [7.412, 5.285, 12.706], [0.182, 4.583, 10.28], [8.977, 0.071, 10.728], [6.015, 4.761, 13.353], [1.619, 3.064, 12.161], [3.985, 4.706, 6.544], [8.825, 1.438, 13.0], [2.904, 2.063, 12.442], [5.349, 4.508, 5.618], [6.988, 3.467, 7.452], [8.647, 2.585, 10.627], [2.606, 0.585, 13.016], [10.188, 5.199, 8.857], [9.614, 4.097, 7.818], [0.24, 10.24, 12.727], [8.946, 6.193, 9.141], [3.477, 3.138, 6.782], [1.783, 5.664, 12.084], [4.702, 2.614, 8.864], [5.352, 3.49, 12.594], [8.676, 7.786, 12.514], [3.971, 3.16, 10.162], [4.295, 1.884, 7.48], [8.148, 2.652, 12.184], [2.595, 9.152, 6.434], [4.532, 5.652, 7.794], [8.241, 4.316, 5.486], [0.747, 9.041, 8.353], [2.652, 4.085, 9.958], [1.215, 7.178, 11.985], [8.162, 7.848, 10.98], [10.215, 7.283, 12.563], [8.18, 1.117, 6.448], [0.695, 7.567, 6.075], [9.844, 1.242, 8.457], [0.072, 10.287, 6.254], [0.232, 5.026, 5.605], [1.803, 10.024, 10.668], [2.716, 5.594, 6.019], [6.854, 4.629, 6.3], [5.634, 1.477, 6.667], [7.288, 1.22, 8.858], [6.543, 2.415, 12.338], [9.772, 1.103, 6.806], [9.218, 0.022, 12.353], [5.046, 8.304, 7.247], [3.22, 8.6, 8.977], [7.257, 5.465, 11.094], [7.681, 6.626, 10.046], [6.85, 6.189, 6.81], [1.738, 8.803, 9.602], [0.929, 5.877, 8.034], [10.278, 2.436, 6.007], [1.738, 9.924, 12.293], [7.044, 1.832, 7.362], [1.651, -0.452, 22.984], [3.013, 1.41, 25.143], [5.309, -0.133, 21.824], [1.764, 4.902, 26.729], [5.868, 3.157, 27.153], [4.105, 4.936, 21.476], [2.842, 8.317, 22.949], [0.618, 3.153, 27.156], [1.765, 1.405, 26.729], [4.138, -0.301, 23.484], [8.262, 1.404, 25.143], [6.925, -0.547, 22.944], [1.81, 7.935, 21.26], [9.676, 6.653, 25.625], [7.014, 1.405, 26.73], [1.339, 1.53, 21.467], [2.682, 1.426, 23.022], [0.62, 6.653, 27.149], [4.427, 6.657, 25.625], [5.542, 8.406, 25.34], [4.152, 3.185, 23.44], [5.434, 3.179, 21.776], [4.797, 7.878, 16.722], [0.62, -0.345, 27.152], [8.262, 4.908, 25.142], [9.416, -0.292, 23.46], [9.43, 6.676, 23.505], [5.42, 6.528, 21.73], [3.061, 3.158, 27.101], [7.983, 4.919, 23.026], [0.29, 4.901, 25.34], [6.882, 3.172, 23.272], [4.191, 6.611, 23.416], [1.625, 6.625, 23.387], [8.229, 8.377, 23.053], [6.889, 6.769, 23.124], [0.292, 1.405, 25.339], [3.011, 8.404, 25.141], [7.175, 7.799, 20.837], [9.677, 3.153, 25.626], [9.362, 1.434, 21.507], [6.613, 4.873, 21.443], [0.148, -0.182, 21.63], [4.489, 8.44, 21.581], [8.312, -0.342, 27.101], [1.763, 8.403, 26.726], [0.277, 6.636, 21.839], [1.415, 4.893, 21.425], [1.068, 6.213, 15.281], [9.677, -0.344, 25.625], [5.869, -0.345, 27.154], [7.013, 4.906, 26.728], [8.019, 1.412, 22.997], [3.062, 6.655, 27.1], [2.753, 4.889, 23.038], [3.061, -0.343, 27.094], [1.095, 5.05, 17.684], [8.308, 3.156, 27.098], [4.427, 3.156, 25.626], [9.394, 3.104, 23.474], [8.312, 6.656, 27.101], [8.261, 8.407, 25.144], [0.146, 3.197, 21.822], [5.541, 1.406, 25.341], [3.012, 4.906, 25.142], [5.87, 6.658, 27.152], [2.027, 8.226, 17.866], [0.288, 8.404, 25.339], [9.841, -1.831, 17.418], [4.429, -0.345, 25.624], [7.015, 8.405, 26.73], [5.541, 4.907, 25.338], [0.663, -0.514, 19.6], [6.575, 1.463, 21.515], [5.123, 2.949, 19.597], [3.533, 5.393, 14.718], [4.049, 1.434, 21.557], [4.953, 6.732, 19.333], [9.416, 4.935, 21.68], [1.589, 3.195, 23.312], [5.753, -0.669, 19.703], [7.14, 8.071, 17.971], [8.49, -0.561, 19.513], [1.707, 3.562, 15.469], [8.814, 4.979, 17.62], [2.774, 5.148, 19.615], [10.142, 4.983, 18.617], [10.191, 3.548, 19.569], [3.65, 0.506, 18.823], [4.961, 6.458, 17.583], [1.128, 0.178, 16.886], [2.437, 2.996, 18.872], [9.67, 8.432, 21.624], [4.342, 2.443, 16.97], [2.244, 5.122, 15.756], [7.195, 8.886, 19.441], [3.901, 2.18, 18.573], [3.484, 5.474, 17.327], [0.77, -1.098, 17.919], [10.174, 6.394, 19.623], [6.247, 5.573, 17.015], [3.304, 8.814, 19.63]]}, "run_times": ["melt and quench of 2 cells with the learned potential PET-MAD, 64 runs (174 atoms): 2,402 to 5,936 s each on 4 vCPUs (AMD EPYC, Intel Xeon).", "r²SCAN relaxation, 128 runs (174 atoms): 200 to 1,229 s each on 16 vCPUs (AMD EPYC, Intel Xeon).", "HSE06 single point, 3 runs (174 atoms): 1,116 to 1,695 s each on 16 vCPUs (Intel Xeon)."]}